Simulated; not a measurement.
{"formula": "RbPtF6", "space_group": "P-1", "property": "band gap", "method": {"name": "HSE06, without phonons or spin–orbit coupling", "program": "dft", "known_error": "In our one test on a magnet of a 4d or 5d metal HSE06's gap was about 2 eV wider than the measured one, and in 44 magnetic insulators of 3d metals it missed by 0.7 eV on average."}, "notes": ["The least direct gap is taken within one spin.", "HSE06's band edges were sought on its k-mesh, at points where the ground state's bands lie at or near their edges, and where its own levels pointed to a narrower gap. So a place that symmetry doesn't fix is usually taken from those bands, and is only rough.", "HSE06 with spin–orbit coupling isn't set up here for magnets.", "Spin–orbit coupling, which is left out, may change this gap.", "Coordinates of k are in the reciprocal axes of the conventional cell.", "The remaining notes are on the crystal's structure and ground state.", "The ground state's two gaps alone don't show whether spin–orbit coupling has inverted the bands.", "The magnetic orders were compared without spin–orbit coupling, which is strong on Pt, and can change which is lowest.", "r²SCAN can choose the wrong magnetic order, or give one to a crystal that really has none."], "caution": "The crystal's structure or ground state is in some doubt; see the notes after the results.", "values": {"band_gap_eV": 1.54, "gap_type": "indirect", "valence_top_at": "zone-boundary point k = (0.5, −0.5, 0.5)", "conduction_bottom_at": "Γ", "least_direct_gap_eV": 1.59, "least_direct_gap_at": "near k = (0.16, −0.2, 0.5)", "band_gap_with_spin_orbit_eV": null, "sizes_of_the_largest_moments_within_atomic_spheres_μB": {"Pt": 0.44, "F": 0.1}}, "structure": {"cell": {"a": 4.957, "b": 5.03, "c": 5.164, "alpha": 97.65, "beta": 96.49, "gamma": 97.59}, "sites": [["Rb", "1a", 0, 0, 0], ["Pt", "1h", 0.5, 0.5, 0.5], ["F", "2i", 0.1811, 0.5795, 0.308], ["F", "2i", 0.2933, 0.1826, 0.5722], ["F", "2i", 0.425, 0.7088, 0.8168]], "relaxed_in": "r²SCAN", "starting_structure": "a calculated one from the Alexandria database"}, "ground_state": {"method": "r²SCAN", "program": "dft", "energy_above_hull_meV_per_atom": 0, "band_gap_eV": 0.07, "band_gap_with_spin_orbit_eV": 0.2, "magnetic_order": "ferromagnetic", "kind_of_order_is_decided_in_this_method": false}, "notes_on_the_results": {"notes": ["Both edges belong to the minority spin.", "The remaining notes are on the crystal's structure and ground state.", "The crystal's relaxation began in space group C2/m with 8 atoms in the primitive cell, and didn't keep that symmetry.", "The magnetic order is undecided, since the lowest states are too close to rank with confidence.", "Spin–orbit coupling takes the ground state's largest spin moment from 0.39 to 0.20 μB."]}, "run_times": {"this_property": ["HSE06 single point with band energies, 2 runs (8 atoms, 60 k-points, spin-polarised): 42 s (bands at 10 k-points) and 46 s (bands at 14 k-points) on 16 vCPUs (Intel Xeon)."]}}